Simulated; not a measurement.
{"fragment": "Al(CH3)2Cl", "formula": "AlC2H6Cl", "covered_by": "I*, 9 in the cell, or 6.6 a nm²", "face": "γ-TiAl(110)", "about": "Part of a network of reactions for the thermal atomic layer deposition of TiAl on itself. The slab was cut from the crystal at rev-vdW-DF2's lattice (a = 2.808, c = 4.064 Å), and is 8.4 Å thick, with its lowest 57% of atoms held and Al outermost. Its indices are those of the usual four-atom cell, whose a is √2 times that one. In rev-vdW-DF2 it had the lowest surface energy, by only 1 to 3%, of 8 endings of 5 low-index faces that aren't polar, each in its smallest cell, at chemical potentials midway between those of the film's equilibria with its two neighbouring solids. In rev-vdW-DF2's tests of this slab with Cl, CO and an adatom, a finer k-mesh than the energies' moved an energy of adsorption by up to 0.02 eV (1.3%), a wider cell (where the site was the same) by 0.02 eV (1.4%), and more held layers by 0.09 eV (6.0%), where the percentages are of those energies' mean size. The film is taken to be this form of the crystal, though it may grow in another, or be amorphous. The clean slab has no moment in rev-vdW-DF2, but r²SCAN+rVV10 has a magnetic state that is 5 meV an atom lower, which isn't used.", "method": "Plane-wave PAW DFT in our DFT code. rev-vdW-DF2 made the structures and vibrations, from starts that learned potentials proposed, and r²SCAN+rVV10, optB88-vdW and RPBE are single points on those structures. optB88-vdW is close kin to rev-vdW-DF2, so their agreement shows little. RPBE has no dispersion, so it binds large fragments too weakly, to the slab and to each other. A star marks what is adsorbed. Energies are electronic, with no zero-point energy unless they say so. PET-MAD ran with D3 dispersion. The slab is Al48Ti36, with its lowest 48 atoms held, in a cell of 1.37 nm² by 30 Å, with a dipole correction. Its k-mesh is 2×2 shifted for structures and 3×3 for energies, which are extrapolated from a Gaussian smearing of 0.2 eV. Each energy had a search for lower electronic states. rev-vdW-DF2's also tested for a magnet, and the other methods have spin only where it found one. In a bond or a structure the slab's atoms are marked (s) and the layer's (l), and z is from the slab's highest atom under the layer alone. Atoms count as bonded within 1.22 times the sum of their covalent radii plus 0.1 Å, and hollows of different stacking aren't told apart. Wavenumbers are with the slab held still, so by the reduced mass the stretch of a bond to one of its atoms is too low, by up to about half where that atom is much the lighter. The layer is held still too, so the stretch of a heavy atom's bond to one of its light atoms can be several times too low. The layer's copies are spectators, and whatever the equation names is added to them. Every structure has that same count, which stay whole on the slab but are arranged anew, and its energy is taken against the layer alone, as its own search arranged it, which needn't be the lowest way. What is added can squeeze the spectators into the rest of a small cell, which can cost more than on a wide face at this coverage. Only a metal atom that is added, bare or in a complex, may bond to spectators, and not if one of its ligands is their like. Any other bond to one counts as another species, and so as another step. Whether such a layer would form, or last at a process's temperature, isn't tested here.", "the_layer_alone_in_rev-vdW-DF2": {"copies_by_their_bonds": {"I to 2 Al": 5, "I to 1 Al": 2, "I to 2 Al and 2 Ti": 1, "I to 1 Al and 2 Ti": 1}, "it_rebuilds_the_face": "It moves atoms of the slab by up to about 1.4 Å."}, "known_errors": ["Against 9 binding energies of H, O and small molecules on Ru, Rh and Ir, derived from measurements, the mean absolute error was 0.33 eV (29% of the mean size) in rev-vdW-DF2, 0.49 (43%) in r²SCAN+rVV10, 0.33 (29%) in optB88-vdW and 0.29 (25%) in RPBE. In rev-vdW-DF2, all of them were too strong. RPBE's error is mostly that of NH₃ and two alkanes, which it binds too weakly or not at all. In rev-vdW-DF2, 7 differences between them of over 0.2 eV (0.61 on average) were 25% off, and 100% had the right sign. So rev-vdW-DF2 missed our pass mark (0.2 eV and 25%, with differences under 50% off and 85% right in sign). Trends between faces are barely tested. No measured case had a halogen, a precursor or a large ligand, or was on Mo or a compound.", "In all 26 whole reactions that were checked against tabulated enthalpies (of metal halides, carbonyls and RuO₄), all four methods put the way from the gaseous precursor to the film too far uphill, by a mean 1.6 to 1.9 eV a molecule (47% to 57% of the mean size). Their spread doesn't show this error, and how it's shared among the steps is unknown.", "That check is of clean faces. Among spectators only two values were checked, water's binding among O on Ru and CO's barrier to burning among O on Rh (with 0.44 of a layer, against the measured 0.5), and the mean absolute error was 0.18 eV (20% of the mean size) in rev-vdW-DF2, 0.33 (37%) in r²SCAN+rVV10, 0.18 (21%) in optB88-vdW and 0.27 (30%) in RPBE. These are too few for a pass.", "A lower arrangement may exist. A fragment that is no step's reactant has seldom had such a start.", "Of 161 random states and tops on covered faces, a search twice as long from another seed found one lower by over 0.1 eV for 29 (18%), by 1.12 eV at most, and only a higher one for 25. It found one for 1 of the 2 that had none.", "In 14 random cases with no spin in the narrower cells, VASP's r²SCAN+rVV10 gave the saddles' heights over their two ends within 0.008 eV of this program's on average (1.0% of their mean size), and 0.04 eV at worst."], "search": "The learned potential PET-MAD relaxed 112 starts, and then 144 changes to the lowest. The starts brought the free molecule down onto the layer or into a hole in it, or took its poses from the clean face, so a lower form may lie behind a barrier. Some were set aside, as one of the slab's atoms left its site (17 starts); two spectators came within bonding distance (4 starts). Another learned potential relaxed the lowest again. DFT relaxed 7 of the proposed structures. The given state is from one that was taken from the path of a step.", "reaction": "Al(CH3)2Cl(g) → Al(CH3)2Cl*", "its_energy_eV": {"covered": {"rev-vdW-DF2": -0.87, "r²SCAN+rVV10": -0.88, "optB88-vdW": -0.99, "RPBE": 0.16, "range": "1.15 eV, 159% of their mean size (0.12 eV without RPBE)", "signs": "differ, but only by RPBE's"}, "clean": {"rev-vdW-DF2": -1.3, "r²SCAN+rVV10": -1.48, "optB88-vdW": -1.29, "RPBE": -0.5}}, "rise_from_the_clean_face_eV": {"rev-vdW-DF2": 0.43, "r²SCAN+rVV10": 0.6, "optB88-vdW": 0.3, "RPBE": 0.67, "range": "0.37 eV, 74% of their mean size (0.30 eV without RPBE)", "signs": "agree"}, "in_rev-vdW-DF2": {"bonded": "Cl to 1 Al; Al to a spectator's I", "bonded_on_the_clean_face": "Al to 4 Al and 1 Ti; C to 1 Al; Cl to 1 Al", "bonds_to_the_slab_Å": {"Cl10–Al(s)": [2.38]}, "own_bonds_Å": {"Al1–C2": 1.95, "Al1–C6": 1.96, "Al1–Cl10": 2.33}, "bader_charge_e": -0.09, "bader_charges_e": {"Al1": 2.24, "C2": -0.72, "C6": -0.72, "Cl10": -0.88}, "work_function_eV": {"the_layer_alone": 4.96, "with_it": 4.87}, "to_the_nearest_spectators_Å": ["Al1–I(l) 2.71", "H3–I(l) 3.38", "H3–I(l) 3.42"], "structure_Å": "Al1 0.00 0.00 3.73; C2 -1.78 -0.59 4.29; H3 -2.54 -0.52 3.50; H4 -2.13 0.01 5.14; H5 -1.74 -1.64 4.62; C6 1.52 0.24 4.95; H7 2.34 0.80 4.50; H8 1.92 -0.74 5.28; H9 1.19 0.78 5.85; Cl10 0.70 -1.40 2.01; Al(s) 0.38 -0.76 -0.26; I(l) -0.21 2.30 2.33; I(l) -4.79 -2.51 1.93; I(l) -4.63 1.99 2.51"}, "notes": ["Al(CH3)2Cl* is bound differently on the clean face (Al to 4 Al and 1 Ti; C to 1 Al; Cl to 1 Al), so the two faces' values are of unlike states."], "doubts": ["Some of these results are doubtful; see the notes after them."], "notes_on_the_results": {"doubts": ["Al(CH3)2Cl*, with the layer, moves an atom of the slab by about 1.95 Å, so it doesn't simply lie on the face as that was cut.", "In rev-vdW-DF2 1 of 7 starts of Al(CH3)2Cl* didn't stay as they were. The lowest of those moved an atom of the surface by 2.5 Å, 0.20 eV below the given state, which may be short-lived."]}, "run_times": ["a search for a fragment's layers with the learned potential PET-MAD (98 atoms): 3,513 s on 16 vCPUs (AMD EPYC).", "anneals by molecular dynamics, and relaxations with a learned potential, and not DFT (93 atoms): 128 s on one shared H100.", "relaxations with a learned potential, and not DFT, 2 runs (93 to 103 atoms): 1 to 2 s each on one shared H100.", "rev-vdW-DF2 relaxation of a slab in our DFT code, 12 runs (93 to 103 atoms): 62 to 904 s each on 16 vCPUs (AMD EPYC, Intel Xeon).", "rev-vdW-DF2 single point on a slab in our DFT code, with a search for lower electronic states, 7 runs (93 to 103 atoms): 27 to 1,573 s each on 16 vCPUs (AMD EPYC, Intel Xeon).", "a search for a fragment's poses with the learned potential PET-MAD (94 atoms): 450 s on 16 vCPUs (AMD EPYC).", "a search for a fragment's poses among spectators with the learned potential PET-MAD (103 atoms): 2,220 s on 16 vCPUs (AMD EPYC).", "r²SCAN+rVV10 single point on a slab in our DFT code, with a search for lower electronic states, 4 runs (93 to 103 atoms): 140 to 208 s each on 16 vCPUs (AMD EPYC).", "optB88-vdW single point on a slab in our DFT code, with a search for lower electronic states, 4 runs (93 to 103 atoms): 44 to 189 s each on 16 vCPUs (AMD EPYC, Intel Xeon).", "RPBE single point on a slab in our DFT code, with a search for lower electronic states, 4 runs (93 to 103 atoms): 42 to 154 s each on 16 vCPUs (AMD EPYC, Intel Xeon).", "rev-vdW-DF2 force constants of an adsorbate by finite differences in our DFT code, 2 runs (103 atoms): 521 to 574 s each on 16 vCPUs (AMD EPYC).", "rev-vdW-DF2 relaxation with a molecule's height held in our DFT code, with the learned potential PET-MAD choosing the steps, 2 runs (103 atoms): 248 to 277 s each on 16 vCPUs (AMD EPYC)."]}